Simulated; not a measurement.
{"formula": "ZnS", "space_group": "P6_3mc", "property": "point defect", "of": {"defect": "S vacancy", "site": ["S", "2b", "1/3", "2/3", 0.4688]}, "method": {"name": "DD-RSH-CAM supercell at one k-point, with the atoms held where r²SCAN left them after a search in PBEsol, and corrected for its size", "program": "VASP 6.6.1, with our DFT code for the band gap and the permittivities, and pydefect 0.10.1 for the correction", "known_error": "Seven anion vacancies' levels were 0.2 eV from measured ones on average."}, "notes": ["The remaining notes are on the crystal's structure and ground state.", "The gap in r²SCAN is typically 20 to 30% too narrow, by our tests."], "caution": "Some of these results are doubtful; see the notes after them.", "values": {"host_band_gap_eV": 4.1, "stable_charges": [2, 0, -1, -2], "transition_levels": [{"charges": "+2/0", "above_valence_band_eV": 1.88, "below_conduction_band_eV": 2.22}, {"charges": "0/-1", "above_valence_band_eV": 3.6, "below_conduction_band_eV": 0.5}, {"charges": "-1/-2", "above_valence_band_eV": 3.78, "below_conduction_band_eV": 0.31}]}, "structure": {"cell": {"a": 3.81, "c": 24.913}, "sites": [["Zn", "2a", 0, 0, 0], ["Zn", "2b", "1/3", "2/3", 0.1249], ["Zn", "2b", "1/3", "2/3", 0.3751], ["Zn", "2b", "1/3", "2/3", 0.75], ["S", "2a", 0, 0, 0.0937], ["S", "2b", "1/3", "2/3", 0.2186], ["S", "2b", "1/3", "2/3", 0.4688], ["S", "2b", "1/3", "2/3", 0.8438]], "relaxed_in": "r²SCAN", "starting_structure": "a measured one from the Crystallography Open Database"}, "ground_state": {"method": "r²SCAN", "program": "our DFT code", "energy_above_hull_meV_per_atom": 0, "magnetic_order": "none"}, "notes_on_the_results": {"notes": ["Charges from +2 to −2 were calculated, in a supercell of 112 atoms whose images lie 10.1 Å apart. There, at one mean-value k-point, away from Γ, VASP relaxed 15 defect structures with PBEsol, and then, with r²SCAN, the best at each charge that the defect held. A relaxation stops, often at its first step in the second functional, once it is predicted to gain under 4 meV more in the first or 8 meV in the second, and that gain is counted. One that runs out of steps may have up to 50 meV left. The size correction (after Kumagai and Oba) uses a static permittivity of 8.5 to 8.6 by axis. Of three sites it is on the one that is lowest at a charge of +2, by 0.04 and 0.10 eV in PBEsol. Its other charges were started only there, and on another site its levels may differ. Of the four sites that S has, only three were calculated.", "VASP then ran DD-RSH-CAM on five of the defect's structures and on the perfect cell, with the atoms held. Those are the states that were stable in r²SCAN or might become so, and the hybrid hasn't tested any other charge. The valence-band top is the perfect cell's highest level, moved by r²SCAN's step from its k-point to the true top, and the gap of 4.1 eV is DD-RSH-CAM's by our DFT code. DD-RSH-CAM's share of exact exchange falls from 100% at short range to 18% at long range, which is the inverse of the crystal's electronic permittivity, and is half way between at 0.4 Å.", "As the Fermi level rises through the gap, the defect's charge goes from +2 to 0, then −1, then −2. (+2/0) lies 1.88 eV above the valence-band top and 2.22 eV below the conduction-band bottom. It takes more than one electron at once (negative U), and there the charge +1 lies 0.25 eV higher. (0/−1) lies 3.60 eV above the valence-band top and 0.50 eV below the conduction-band bottom. (−1/−2) lies 3.78 eV above the valence-band top and 0.31 eV below the conduction-band bottom.", "Counting from the valence-band top, the study from r²SCAN's energies, in HSE06's gap of 3.4 eV, has (+2/0) at 1.61 eV; (0/−2) at 2.93 eV. That puts (+2/0) 1.78 eV and (0/−2) 0.45 eV below HSE06's conduction-band bottom.", "At a charge of +2, its 4 nearest Zn (at first 2.33 Å away) move about 0.6 Å outwards. At a charge of 0, its 4 nearest Zn (at first 2.33 Å away) move by up to 0.5 Å outwards and 0.5 Å inwards. At a charge of −1, with one unpaired electron and 63% of the atoms' spin on four Zn, its 4 nearest Zn (at first 2.33 Å away) move about 0.45 Å inwards. At a charge of −2, its 4 nearest Zn (at first 2.33 Å away) move about 0.45 Å inwards.", "The charge −1 is stable by only 0.09 eV, which is within this method's error, so it may not be stable at all.", "Another form of this crystal is 1 meV per atom lower, so this one may be unstable to a distortion that this supercell can't hold."]}, "run_times": {"this_property": ["Our DFT code, r²SCAN DFPT permittivity and Born charges with their ground state (16 atoms, 98 k-points, further k-points of its own for the field's response): 71 s on 16 vCPUs (Intel Xeon).", "Our DFT code, RPA@r²SCAN dielectric matrix at one q-point with its ground state (16 atoms, 4 k-points, 1,307 empty bands, 150 eV screening cutoff): 30 s on 16 vCPUs (AMD EPYC).", "Our DFT code, DD-RSH-CAM single point (16 atoms, 36 k-points): 65 s on 16 vCPUs (AMD EPYC).", "Our DFT code, r²SCAN single point (16 atoms, 36 k-points): 8 s on 4 vCPUs (Intel Xeon 6975P-C).", "Our DFT code, HSE06 single point (16 atoms, 36 k-points): 28 s on 16 vCPUs (AMD EPYC).", "Our DFT code, r²SCAN single point with band energies (16 atoms, 128 k-points, bands at 4 k-points): 19 s on 4 vCPUs (Intel Xeon 6975P-C).", "Our DFT code, r²SCAN DFPT Γ-point phonons, permittivity and Born charges with their ground state (16 atoms, 98 k-points, further k-points of its own for the field's response): 97 s on 16 vCPUs (AMD EPYC).", "pydefect, finite-size charge corrections, 20 runs: 2 to 3 s each on 4 vCPUs, summing to 46 s.", "Its runs, timed or not, include those on the perfect crystal, and the semilocal search for the defect's structures."]}}